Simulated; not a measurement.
{"formula": "BaPdH4", "space_group": "Cmcm", "property": "orbital make-up of the electronic states", "method": {"name": "r²SCAN, with Löwdin's projections of the states", "program": "our DFT code", "known_error": "In our tests on 61 crystals, our DFT code and VASP agreed within 0.05 eV on a centre and 1 point on a share nine times in ten, but another choice of orbitals often changes a share by 10 to 60% of itself, and typically moves a centre by 0.1 eV, or by 0.3 for an early metal's d and 0.7 for a metal's p."}, "notes": ["Our DFT code projects the states on free atoms' orbitals, made orthogonal by Löwdin's method, and our own script averages over energy, so counts and shares are approximate.", "A shell's centre is the mean energy of the middle 80% of its filled states, over all its element's atoms, and its marks are the means around their 10% and 90% points. Its count includes its share of the bonds, so a formally empty shell has one too.", "Energies are from the Fermi level, and states are counted down to −12 eV, or −17 for Ba 5p. A shell may have gaps between its marks, so its centre is a mean and needn't be a level. Weight in a distant band can pull a mark far out, and the centre too.", "Densities of states are of both spins, and are converged to about 5%, except beside narrow peaks and in dips. Those at the Fermi level are averaged over about 0.1 eV, so beside a steep edge they take in its tail.", "The rest of the states lies in shells that aren't named, such as most elements' outer s, or in no orbital, as between the atoms. Most metals' empty p shells aren't projected on, so their neighbours' counts and shares take in part of that weight.", "The empty d shell of Ba is projected on for the shares, and not for the counts.", "The d shell of Ba is wide enough to take in part of the neighbours' states, so its weight at the Fermi level can be too high.", "These states are calculated without spin–orbit coupling, which would split Ba 5p."], "structure": {"cell": {"a": 3.989, "b": 13.252, "c": 5.598}, "sites": [["Ba", "4c", 0, 0.367, 0.25], ["Pd", "4c", 0, 0.0896, 0.25], ["H", "4a", 0, 0, 0], ["H", "4c", 0, 0.5854, 0.25], ["H", "8f", 0, 0.1807, 0.0367]], "relaxed_in": "r²SCAN", "starting_structure": "a calculated one, made by putting other elements into a structure from the Materials Project or the Crystallography Open Database and relaxing it with the learned potential PET-OMat"}, "values": {"filled_shells": {"Ba 5p": {"electrons_per_atom": 6.0, "centre_eV": -13.2, "lower_mark_eV": -13.6, "upper_mark_eV": -11.9}, "Pd 4d": {"electrons_per_atom": 9.2, "centre_eV": -3.71, "lower_mark_eV": -6.0, "upper_mark_eV": -2.2}, "H 1s": {"electrons_per_atom": 1.3, "centre_eV": -4.38, "lower_mark_eV": -6.7, "upper_mark_eV": -1.1}}, "states_at_the_fermi_level_per_eV_per_atom": 0.25, "mean_states_per_eV_per_atom_in_ranges_from_the_fermi_level": {"−1.5 to 0 eV": 0.17, "−0.3 to 0 eV": 0.31, "0 to 0.3 eV": 0.22, "0 to 1.5 eV": 0.14}, "shares_at_the_fermi_level_percent": {"Pd 4d": 34, "H 1s": 31, "Ba 5d": 28, "the rest": 7}, "states_at_the_fermi_level_per_eV_per_atom_of_its_element": {"Ba 5d": 0.42, "Pd 4d": 0.51, "H 1s": 0.12}}, "ground_state": {"method": "r²SCAN", "program": "our DFT code", "energy_above_hull_meV_per_atom": 44, "magnetic_order": "none"}, "notes_on_the_results": {"notes": ["Within 1.5 eV of the Fermi level the density of states, per eV and atom and averaged over about 0.1 eV, is highest (0.45) at −0.35 eV. It stays above half of that from −0.53 to +0.13 eV. Within 1.5 eV of the Fermi level it is lowest (0.066) at −0.95 eV."]}, "run_times": {"this_property": ["Our DFT code, r²SCAN single point with density of states, 2 runs (12 atoms, 567 k-points, 3,468-point k-mesh for the density of states): 11 to 40 s each on 16 vCPUs.", "Of these, the runs added for the analysis of the shells (methods run: r²SCAN) used 11 vCPU-minutes.", "Of these, the runs added for the analysis of the Fermi level (methods run: r²SCAN) used 2.9 vCPU-minutes.", "A calculation may also rest on runs that weren't added for it."]}}